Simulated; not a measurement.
{"formula": "RhGeSbO6", "space_group": "P-31c", "property": "band gap", "method": {"name": "HSE06, without phonons or spin–orbit coupling, but for the values that name the coupling", "program": "dft", "known_error": "In our tests on 13 compounds of Ru, Rh or Os without moments, to which it gave under 2.3 eV, HSE06's gap was always wider than the measured one, by 0.35 eV on average."}, "notes": ["If this gap lies between the filled and the empty d levels of Rh, excitations within that shell can absorb light far below it.", "HSE06's band edges were sought on its k-mesh, at points where the ground state's bands lie at or near their edges, and where its own levels pointed to a narrower gap. So a place that symmetry doesn't fix is usually taken from those bands, and is only rough.", "The change that spin–orbit coupling makes to the gap is from HSE06 made self-consistent with it.", "Coordinates of k are in the reciprocal axes of the conventional cell."], "structure": {"cell": {"a": 5.024, "c": 8.596}, "sites": [["Rh", "2b", 0, 0, 0], ["Ge", "2c", "1/3", "2/3", 0.25], ["Sb", "2d", "2/3", "1/3", 0.25], ["O", "12i", 0.0133, 0.3553, 0.1297]], "relaxed_in": "r²SCAN", "starting_structure": "a calculated one from the Alexandria database"}, "values": {"band_gap_eV": 2.8, "gap_type": "indirect", "valence_top_at": "near k = (0.66, −0.33, 0.13)", "conduction_bottom_at": "M", "least_direct_gap_eV": 2.9, "least_direct_gap_at": "M", "band_gap_with_spin_orbit_eV": 2.82, "least_direct_gap_with_spin_orbit_eV": 2.92}, "ground_state": {"method": "r²SCAN", "program": "dft", "energy_above_hull_meV_per_atom": 93, "band_gap_eV": 1.33, "band_gap_with_spin_orbit_eV": 1.34, "magnetic_order": "none"}, "run_times": {"this_property": ["HSE06 single point with band energies, 2 runs (18 atoms): 27 s (32 k-points, bands at 1 k-point) and 37 s (81 k-points, bands at 4 k-points) on 16 vCPUs (AMD EPYC).", "HSE06+SOC single point with band energies (18 atoms, 32 k-points, bands at 1 k-point): 1.8 min on 16 vCPUs (AMD EPYC).", "Together these used 46 vCPU-minutes."]}}